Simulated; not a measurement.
{"formula": "AgNbBr6", "space_group": "R-3", "property": "electric field gradients and quadrupole couplings", "method": {"name": "r²SCAN+rVV10", "program": "dft", "known_error": "In our tests on 74 crystals, 83 quadrupole couplings of various elements lay typically 10% from the measured ones, and within 25% four times in five, though small ones can be far off."}, "notes": ["The gradients are for atoms at rest. Vzz is the tensor's principal value of largest size. A coupling is the size of eQVzz/h, for the isotope's tabulated quadrupole moment Q (Stone, IAEA, INDC(NDS)-0833, 2021).", "The remaining notes are on the crystal's structure and ground state.", "r²SCAN+rVV10 puts Cu's and Ag's filled d levels too high, so such a compound's gap is typically 1 to 2 eV too narrow, and can close."], "structure": {"cell": {"a": 6.553, "c": 18.089}, "sites": [["Ag", "3a", 0, 0, 0], ["Nb", "3b", 0, 0, 0.5], ["Br", "18f", 0.0188, 0.3257, 0.4201]], "relaxed_in": "r²SCAN+rVV10", "starting_structure": "a calculated one from the Alexandria database"}, "values": {"sites": {"Ag": {"Vzz_1e21_V_per_m2": -0.41, "asymmetry": 0.0}, "Nb": {"Vzz_1e21_V_per_m2": 0.53, "asymmetry": 0.0, "isotope": "93Nb", "quadrupole_coupling_size_MHz": 4.1, "highest_NQR_line_MHz": 0.684}, "Br": {"Vzz_1e21_V_per_m2": 20.0, "asymmetry": 0.33, "Vzz_axis": "at 15° to its shortest bond (to Nb)", "isotope": "79Br", "quadrupole_coupling_size_MHz": 149, "highest_NQR_line_MHz": 75.9}}}, "ground_state": {"method": "r²SCAN+rVV10", "program": "dft", "energy_above_hull_meV_per_atom": 16, "magnetic_order": "none"}, "notes_on_the_results": {"notes": ["By Löwdin's projections, Br's p orbital along the axis of Vzz holds 1.66 electrons, and the two across it 1.81 each on average. These counts move charge from anions to cations, so they compare only between sites with like neighbours, and to about 0.03 electron. In our tests an imbalance of under 0.2 electron followed the gradient poorly."]}, "run_times": {"this_property": ["r²SCAN+rVV10 single point with electric field gradients (8 atoms, 200 k-points): 10 s on 4 vCPUs (AMD EPYC).", "r²SCAN+rVV10 single point (8 atoms, 200 k-points): 14 s on 4 vCPUs (AMD EPYC).", "Together these used 96 vCPU-seconds."]}}